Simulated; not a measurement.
{"formula": "BiGaO2S", "space_group": "P4mm", "property": "spin–orbit splittings at the band edges", "method": {"name": "r²SCAN with spin–orbit coupling", "program": "dft", "known_error": "In our tests on 11 semiconductors with no atom heavier than tellurium, r²SCAN's split-off energies were typically 5% under the measured ones (in Carrier and Wei, arXiv:cond-mat/0403409), while its gaps are usually too narrow, and its spin splittings have had only one test against measurement (Sakano et al., arXiv:1205.3005)."}, "notes": ["The bands, and so the gap, were made self-consistent with spin–orbit coupling, with no atom moved.", "Coordinates of k are in the reciprocal axes of the conventional cell."], "caution": "The crystal's structure or ground state is in some doubt; see the notes after the results.", "values": {"r²SCAN_gap_without_the_coupling_eV": 1.81, "r²SCAN_gap_with_the_coupling_eV": 1.73, "valence_top_at": "near k = (0.5, 0.01, 0)", "conduction_bottom_at": "near k = (0.01, 0, 0)", "valence_spin_splitting_meV": 8, "valence_spin_splitting_coefficient_α_eV_Å": 0.22, "conduction_spin_splitting_meV": 4, "conduction_spin_splitting_coefficient_α_eV_Å": 0.23}, "structure": {"cell": {"a": 3.781, "c": 5.647}, "sites": [["Bi", "1a", 0, 0, 0], ["Ga", "1b", 0.5, 0.5, 0.3658], ["O", "2c", 0.5, 0, 0.246], ["S", "1b", 0.5, 0.5, 0.7605]], "relaxed_in": "r²SCAN", "starting_structure": "a calculated one from the Open Quantum Materials Database"}, "ground_state": {"method": "r²SCAN", "program": "dft", "energy_above_hull_meV_per_atom": 73, "magnetic_order": "none"}, "notes_on_the_results": {"notes": ["Without the coupling, neither edge is a threefold level that lies clear of the other bands, so no split-off energy is given.", "Spins at the valence edge: the band's two branches lie 7.5 meV apart. The edge lies 0.017 Å⁻¹ from X, where time reversal makes them meet, and under 1 meV higher than the band there. Near X they part by 2αk, with a linear coefficient α of 0.22 eV Å along [0 1 0], 0.11 along [1 0 0], and next to nothing at right angles to both. The spins circle round the point at right angles to k, in Rashba's pattern. Their component along any one axis makes up at most 80% of their squared length, with each direction of k weighted by its splitting squared. The points that are equivalent to it, or nearly, have other axes, and over them all the share is 50%. Rashba's pattern makes up 90% of the spins' squared length, with the same weights.", "Spins at the conduction edge: the band's two branches lie 3.9 meV apart. The edge lies 0.009 Å⁻¹ from Γ, where time reversal makes them meet, and under 1 meV lower than the band there. Near Γ they part by 2αk, with a linear coefficient α of 0.23 eV Å across [0 0 1] and next to nothing along it. The spins circle round the point at right angles to k, in Rashba's pattern. Their component along any one axis makes up at most 50% of their squared length, with each direction of k weighted by its splitting squared. Rashba's pattern makes up 100% of the spins' squared length, with the same weights.", "The remaining notes are on the crystal's structure and ground state.", "Spin–orbit coupling narrows the gap in r²SCAN little, if at all. In our tests on such compounds of Pb, Bi or Po, that gap was typically 20 to 30% narrower than HSE06's, which may itself be too wide."]}, "run_times": {"this_property": ["r²SCAN+SOC single point with band energies (5 atoms, 100 k-points, with a search for the band edges over many further k-points): 8 s on 16 vCPUs (AMD EPYC)."]}}